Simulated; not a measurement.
{"formula": "K2SnCl6", "space_group": "P2_1/c", "property": "electric field gradients and quadrupole couplings", "method": {"name": "r²SCAN+rVV10", "program": "dft", "known_error": "In our tests on 74 crystals, 83 quadrupole couplings of various elements lay typically 10% from the measured ones, and within 25% four times in five, though small ones can be far off."}, "notes": ["The gradients are for atoms at rest. Vzz is the tensor's principal value of largest size. A coupling is the size of eQVzz/h, for the isotope's tabulated quadrupole moment Q (Stone, IAEA, INDC(NDS)-0833, 2021). A site's number counts its element's sites in the structure's order.", "Spin–orbit coupling is left out, which can move the gradients at and beside Sn. In our tests it moved some heavy elements' by next to nothing, and Bi's in Bi₂Se₃ by over half.", "The remaining notes are on the crystal's structure and ground state.", "The gap of a halide in r²SCAN+rVV10 is typically 25 to 35% too narrow, by our tests."], "structure": {"cell": {"a": 6.971, "b": 7.027, "c": 12.095, "beta": 124.76}, "sites": [["K", "4e", 0.2633, 0.044, 0.7514], ["Sn", "2a", 0, 0, 0], ["Cl", "4e", 0.1887, 0.0006, 0.2431], ["Cl", "4e", 0.2287, 0.7197, 0.0237], ["Cl", "4e", 0.3086, 0.2065, 0.0293]], "relaxed_in": "r²SCAN+rVV10", "starting_structure": "a calculated one from the Materials Project"}, "values": {"sites": {"K": {"Vzz_1e21_V_per_m2": 0.68, "asymmetry": 0.55, "isotope": "39K", "quadrupole_coupling_size_MHz": 0.999, "highest_NQR_line_MHz": 0.524}, "Sn": {"Vzz_1e21_V_per_m2": -0.39, "asymmetry": 0.45}, "Cl1": {"Vzz_1e21_V_per_m2": 16.0, "asymmetry": 0.02, "Vzz_axis": "towards a neighbouring Sn", "isotope": "35Cl", "quadrupole_coupling_size_MHz": 31.5, "highest_NQR_line_MHz": 15.8}, "Cl2": {"Vzz_1e21_V_per_m2": 16.0, "asymmetry": 0.07, "Vzz_axis": "towards a neighbouring Sn", "isotope": "35Cl", "quadrupole_coupling_size_MHz": 31.6, "highest_NQR_line_MHz": 15.8}, "Cl3": {"Vzz_1e21_V_per_m2": 15.8, "asymmetry": 0.07, "Vzz_axis": "towards a neighbouring Sn", "isotope": "35Cl", "quadrupole_coupling_size_MHz": 31.3, "highest_NQR_line_MHz": 15.6}}}, "ground_state": {"method": "r²SCAN+rVV10", "program": "dft", "energy_above_hull_meV_per_atom": 0, "magnetic_order": "none"}, "notes_on_the_results": {"notes": ["By Löwdin's projections, Cl1's p orbital along the axis of Vzz holds 1.63 electrons, and the two across it 1.94 each on average; Cl2's p orbital along the axis of Vzz holds 1.63 electrons, and the two across it 1.94 each on average; Cl3's p orbital along the axis of Vzz holds 1.63 electrons, and the two across it 1.94 each on average. These counts move charge from anions to cations, so they compare only between sites with like neighbours, and to about 0.03 electron. In our tests such counts followed large changes of a gradient, but not always those of about 10%."]}, "run_times": {"this_property": ["r²SCAN+rVV10 single point with electric field gradients (18 atoms, 90 k-points): 11 s on 16 vCPUs (AMD EPYC).", "r²SCAN+rVV10 single point (18 atoms, 90 k-points): 17 s on 16 vCPUs (AMD EPYC).", "Together these used 7.5 vCPU-minutes."]}}